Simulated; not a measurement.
{"formula": "CrTa2O6", "space_group": "P4_2/mnm", "property": "magnetic ground state among collinear orders", "method": {"name": "r²SCAN+U (U = 1 eV on Cr)", "program": "dft", "known_error": "On oxides and halides with a U in our tests, it told rightly whether a magnet has a net moment or is an antiferromagnet in 158 of 184, missed measured ordered moments by 0.3 μB on average, and gave an order to 10 of 11 that really have none. Its competing phases and elements may have used any of our builds. Put on one zero, their energies agreed within 0.13 meV per atom in nine of ten, but about one magnetic run in fifty ended in another state."}, "notes": ["The moments are spins alone, and a site's is that within a sphere whose radius is about 0.4 of its atom's shortest bond.", "The values with spin–orbit coupling rest on a further run, with no atom moved and the spins started along c. All the others leave it out.", "The polarisation is averaged over about 0.1 eV."], "caution": "Some of these results are doubtful; see the notes after them.", "structure": {"cell": {"a": 4.717, "c": 9.172}, "sites": [["Cr", "2a", 0, 0, 0], ["Ta", "4e", 0, 0, 0.3348], ["O", "4f", 0.3053, 0.3053, 0], ["O", "8j", 0.3007, 0.3007, 0.3293]], "relaxed_in": "r²SCAN+U (U = 1 eV on Cr)", "starting_structure": "a calculated one from the Materials Project"}, "values": {"magnetic_order": "ferromagnetic", "kind_of_order_is_decided_in_this_method": false, "net_moment_μB_per_formula_unit": 4.0, "magnetisation_T": 0.46, "site_moments_μB": {"Cr": 2.83, "Ta": 0.14}, "spin_polarisation_at_fermi_level_percent": 99, "whole_band_gap_of_the_insulating_spin_eV": 3.8, "with_spin_orbit": {"sizes_of_spin_moments_μB": {"Cr": 2.82}, "net_spin_moment_μB_per_formula_unit": 3.98}, "without_it_on_the_same_k_points": {"sizes_of_spin_moments_μB": {"Cr": 2.83}, "net_spin_moment_μB_per_formula_unit": 4.0}, "list_of_orders": [{"order": "parallel spins", "energy_meV_per_magnetic_atom": 0}, {"order": "spins opposed in none of the Cr–Cr pairs at 4.72 Å and half at 5.67 Å", "energy_meV_per_magnetic_atom": 5.1}, {"order": "spins opposed in all of the Cr–Cr pairs at 4.72 Å and half at 5.67 Å", "energy_meV_per_magnetic_atom": 10.6}, {"order": "spins opposed in none of the Cr–Cr pairs at 4.72 Å and all at 5.67 Å", "energy_meV_per_magnetic_atom": 11.7}]}, "ground_state": {"method": "r²SCAN+U", "program": "dft", "energy_above_hull_meV_per_atom": 27}, "notes_on_the_results": {"notes": ["By their coarse meshes of k-points, the list's energies can be several meV off.", "In r²SCAN the crystal comes out antiferromagnetic instead.", "The lowest calculated mixture of competing phases rests on the fitted energy of Cr, with which that metal's compounds are usually off by 0.1 eV for each of its atoms, and seldom by over 0.3. Alloys and other metal-rich compounds of Cr are left out in r²SCAN+U, and one of them might lower the mixture.", "The magnetic order is undecided, since the lowest states are too close to rank with confidence. One of them has opposed spins and no net moment, and the values are for another.", "This is the lowest state found from seven collinear starts. The list's distances and energies, per Cr, are from rougher runs with fewer k-points, on the structure relaxed from parallel spins. With the two compared states relaxed and with the full k-points, the best other state of short period (spins opposed in none of the pairs at 4.72 Å and all at 5.67 Å) lies 6.3 meV per Cr higher. An order that turns over less often, as with two layers up and two down, or unevenly, as with one spin in four, lies closer to parallel spins, at +3.7 meV per Cr with the full k-points, but isn't counted as the best other state. At least one more order whose period is longer than the shortest in its direction lies closer too, and isn't counted either. The list leaves out further states, from +17.1 up.", "The electrons with a U may settle in several states, and this is the lowest that a search found in this cell.", "It is a half-metal, with its gap in the minority spin.", "The crystal comes out as a metal with its U, which suits insulators: a U favours moments, and an order of charges or orbitals that would open a gap can be missed."]}}